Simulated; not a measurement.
{"material": "amorphous Ge₃₅Sb₂₅Te₄₀", "family": "selector and phase-change alloys", "design": {"base": "Ge", "second": "Sb", "second_percent": 25, "third": "Te", "third_percent": 40, "fourth": null, "fourth_percent": 0}, "nominal_atomic_percent": {"Ge": 35.0, "Sb": 25.0, "Te": 40.0}, "method": "One cell of this glass, which learned potentials quenched from the melt and DFT then relaxed. One cell's values scatter about the glass's. The melts were cooled under a load, which was chosen to bring six trial glasses near their measured densities. So fast a quench leaves more disorder than a real glass has, and the composition may really crystallise or unmix. VASP then calculated the cells in r²SCAN+rVV10 at one k-point, without spin. A cell counts as relaxed if no force is over 0.15 eV/Å. A learned potential proposes how the ions follow a strain or a field, and directions in which it slides are pinned. That can leave one cell's modulus a fifth too high. The moduli are Voigt's averages, an upper bound. Neighbours are counted within 0.4 Å of the sum of their covalent radii but not across four-membered rings, and their means are over the atoms. The mean bond length averages each kind of bond's median. The formation energy is from the elements' crystals and molecules, whose runs had their own cutoff and k-meshes, with no correction. The electrons' responses are plain r²SCAN's. The spectrum is of independent electrons on a finer mesh, with the empty bands raised by HSE06's shift. Tauc's line is fitted where α is 100,000 to 400,000 per cm. The index is at 1550 nm, from that spectrum alone. The index leaves out the defects' absorption, below the Tauc gap or under 0.25 eV in r²SCAN. A nearly gapless cell's index can be a fifth from the others'.", "check_against_measurements": {"summary": "Against measurements on chalcogenide films and glasses, this method's mean error, and its root-mean-square error in a change, were: density 3% low and 4% (32 cases, and 1 with no value); Young's modulus 14% low and 20% (32 cases); index 7% high and 11% (18 cases); dielectric constant κ 4% high and 24% (8 cases, and 2 with no value); Tauc gap 22% low and 29% (27 cases). Over amorphous materials of all sorts, they were 1% high and 2% for 50 bond lengths, and 1% high and 13% for 53 coordination numbers. Between like materials the Tauc gap did no better than predicting no change. There were too few cases to judge dielectric constant κ. No formation energy or thermal conductivity was compared.", "properties": {"density": {"bar": "met", "least_change_taken_as_resolved": "10%"}, "Young's modulus": {"bar": "missed, with an error in a change of 20%, against a bar of 13% and 44% for predicting no change", "least_change_taken_as_resolved": "22%"}, "refractive index": {"bar": "missed, with an error in a change of 11%, against a bar of 3.5% and 22% for predicting no change", "least_change_taken_as_resolved": "13%"}, "mean bond length": {"bar": "missed, with an error in a change of 2.7% among films, against a bar of 2% and 22% for predicting no change", "least_change_taken_as_resolved": "4%"}, "mean coordination number": {"bar": "missed, with an error in a change of 13% (15% among films), against a bar of 10% and 69% for predicting no change", "least_change_taken_as_resolved": "17%"}}, "failed": {"Tauc gap, between like materials": "an error in a change of 29%, against a bar of 9% and 24% for predicting no change"}}, "atoms_in_the_cell": {"Ge": 36, "Sb": 26, "Te": 41}, "density_g_per_cm3": 5.661, "youngs_modulus_gpa": 30.494, "mean_coordination": 2.971, "mean_bond_length_angstrom": 2.714, "formation_energy_ev_per_atom": 0.068, "refractive_index": 4.928, "tauc_gap_ev": 0.263, "bulk_modulus_gpa": 23.46, "shear_modulus_gpa": 11.88, "hse06_gap_between_levels_at_gamma_ev": 0.653, "failures": ["It gave no response to a field. The electrons didn't reach self-consistency."], "structure_from_the_learned_potential": {"cubic_cell_side_angstrom": 14.72, "positions_angstrom": {"Ge": [[9.285, 12.641, 8.406], [5.948, 7.531, 3.148], [11.994, 4.095, 6.367], [1.655, 11.607, 9.444], [12.314, 11.464, 10.81], [0.27, 9.387, 6.592], [12.73, 13.591, 13.94], [3.622, 11.904, 11.028], [7.834, 0.718, 10.458], [14.579, 3.095, 3.208], [6.2, 8.747, 13.336], [6.028, 11.449, 10.393], [0.212, 6.673, 0.781], [6.413, 9.097, 9.535], [9.549, 13.866, 4.788], [9.643, 1.597, 9.079], [7.192, 2.485, 3.075], [14.035, 0.771, 2.492], [10.721, 2.087, 0.864], [8.857, 1.956, 13.961], [0.882, 4.278, 1.276], [0.974, 0.398, 0.664], [11.942, 14.71, 1.321], [5.401, 6.189, 11.162], [10.354, 13.226, 2.54], [14.281, 5.654, 8.911], [9.531, 5.44, 2.328], [12.73, 13.731, 9.96], [5.014, 12.469, 14.122], [7.294, 6.118, 1.619], [3.626, 3.605, 13.027], [7.481, 0.105, 3.717], [9.074, 11.864, 6.116], [1.815, 2.358, 9.649], [11.004, 14.421, 8.372], [9.722, 5.832, 8.714]], "Sb": [[4.052, 2.243, 3.705], [11.738, 0.214, 5.877], [6.807, 13.548, 8.882], [9.869, 2.952, 3.229], [7.865, 9.391, 3.368], [3.336, 12.754, 3.249], [4.627, 6.893, 5.411], [1.525, 2.451, 5.193], [13.536, 11.182, 3.327], [1.272, 0.463, 11.519], [8.516, 4.197, 12.506], [12.483, 7.714, 1.194], [6.317, 4.614, 14.418], [6.766, 10.567, 5.846], [13.2, 12.443, 6.191], [1.087, 7.557, 13.102], [13.248, 9.288, 13.64], [1.43, 8.05, 2.828], [2.116, 5.748, 4.549], [11.286, 11.413, 13.308], [10.659, 5.903, 14.621], [14.017, 5.703, 11.674], [4.118, 4.341, 7.826], [6.555, 1.893, 0.519], [0.599, 12.994, 13.811], [6.29, 2.744, 11.217]], "Te": [[14.347, 3.027, 8.349], [7.794, 7.731, 11.301], [2.583, 9.934, 5.202], [8.876, 14.446, 12.592], [3.451, 4.519, 2.06], [9.874, 7.321, 4.164], [14.432, 9.931, 10.205], [3.482, 0.216, 1.361], [0.812, 10.956, 1.189], [3.506, 6.23, 13.748], [5.636, 4.184, 5.383], [8.368, 2.042, 6.873], [0.363, 13.894, 8.788], [5.534, 11.169, 1.889], [9.285, 4.675, 6.195], [3.787, 1.573, 8.082], [13.679, 8.477, 4.358], [11.206, 10.407, 6.027], [5.362, 13.866, 5.019], [11.992, 7.688, 11.58], [10.122, 10.545, 9.72], [7.164, 11.278, 12.79], [4.041, 14.422, 11.639], [0.725, 14.39, 4.503], [10.792, 3.689, 10.06], [4.089, 7.976, 9.641], [1.077, 2.608, 13.848], [7.744, 8.418, 7.398], [12.661, 0.701, 11.956], [3.391, 11.455, 7.475], [8.323, 8.174, 0.315], [3.257, 10.578, 13.222], [6.632, 4.617, 9.141], [12.901, 4.932, 3.932], [1.328, 6.937, 7.316], [2.543, 4.606, 10.75], [12.479, 3.691, 14.557], [12.167, 6.563, 7.567], [11.058, 10.789, 1.968], [7.945, 13.453, 1.469], [4.26, 8.628, 1.457]]}}, "structure_relaxed_by_dft": {"cubic_cell_side_angstrom": 14.782, "positions_angstrom": {"Ge": [[9.333, 12.658, 8.436], [5.984, 7.473, 3.157], [12.033, 4.148, 6.451], [1.659, 11.869, 9.673], [12.359, 11.516, 10.846], [1.106, 9.78, 6.571], [12.696, 13.561, 14.03], [3.639, 12.017, 11.251], [7.802, 0.703, 10.456], [14.59, 3.222, 3.24], [6.264, 8.662, 13.365], [6.05, 11.514, 10.551], [0.166, 6.718, 0.76], [6.392, 9.194, 9.629], [9.653, 13.918, 4.804], [9.635, 1.618, 9.105], [7.263, 2.568, 3.041], [14.042, 0.863, 2.497], [10.716, 2.04, 0.828], [8.83, 1.9, 13.994], [0.806, 4.319, 1.244], [0.905, 0.403, 0.646], [11.968, 14.737, 1.345], [5.444, 6.238, 11.239], [10.393, 13.248, 2.552], [14.416, 5.764, 8.887], [9.617, 5.418, 2.351], [12.689, 13.837, 10.073], [5.162, 12.594, 14.242], [7.353, 6.048, 1.651], [3.572, 3.593, 13.046], [7.539, 0.159, 3.777], [9.208, 11.904, 6.111], [1.796, 2.337, 9.69], [10.999, 14.495, 8.442], [9.756, 5.876, 8.713]], "Sb": [[4.018, 2.256, 3.655], [11.796, 0.265, 5.972], [6.845, 13.514, 8.912], [9.937, 2.894, 3.224], [7.932, 9.336, 3.473], [3.37, 12.703, 3.26], [4.62, 6.935, 5.422], [1.537, 2.478, 5.2], [13.427, 11.333, 3.28], [1.317, 0.466, 11.583], [8.411, 4.172, 12.591], [12.475, 7.674, 1.157], [6.255, 4.574, 14.539], [6.839, 10.675, 5.864], [13.466, 12.688, 6.278], [1.069, 7.582, 13.128], [13.19, 9.286, 13.652], [1.488, 8.129, 2.831], [2.098, 5.8, 4.538], [11.223, 11.412, 13.3], [10.66, 5.872, 14.629], [14.224, 5.671, 11.676], [4.068, 4.227, 7.705], [6.556, 1.828, 0.536], [0.504, 13.03, 13.875], [6.229, 2.746, 11.183]], "Te": [[14.413, 3.101, 8.37], [7.872, 7.734, 11.222], [3.328, 9.643, 4.939], [8.828, 14.445, 12.59], [3.384, 4.561, 2.046], [9.911, 7.316, 4.267], [14.553, 10.107, 10.2], [3.414, 0.028, 1.312], [0.737, 11.089, 1.221], [3.458, 6.216, 13.794], [5.674, 3.979, 5.298], [8.367, 2.029, 6.888], [0.219, 14.003, 8.835], [5.567, 11.207, 1.921], [9.278, 4.658, 6.215], [3.769, 1.481, 8.115], [13.919, 8.752, 4.365], [11.475, 10.594, 6.091], [5.367, 13.942, 5.015], [12.033, 7.543, 11.694], [10.195, 10.531, 9.711], [7.255, 11.199, 12.936], [4.089, 14.552, 11.836], [0.708, 14.553, 4.476], [10.79, 3.714, 10.065], [4.061, 8.114, 9.894], [1.024, 2.63, 13.888], [7.641, 8.492, 7.456], [12.622, 0.674, 12.123], [3.142, 11.474, 7.625], [8.378, 8.123, 0.303], [3.324, 10.748, 13.5], [6.533, 4.644, 9.079], [12.929, 5.059, 4.048], [1.44, 7.045, 7.325], [2.546, 4.604, 10.74], [12.514, 3.647, 14.638], [12.219, 6.642, 7.598], [10.96, 10.793, 1.902], [8.013, 13.593, 1.5], [4.448, 8.668, 1.336]]}}, "run_times": ["melt and quench on a learned NEP in LAMMPS, and an anneal on PET-MAD-S 1.6, 6 runs (97 to 103 atoms): 795 to 1,189 s each on 4 vCPUs (AMD EPYC).", "r²SCAN+rVV10 relaxation in VASP, 6 runs (97 to 103 atoms): 461 to 2,907 s each on 16 vCPUs (AMD EPYC, Intel Xeon).", "a step, with no result, 4 runs: 44 to 7,585 s each on 16 vCPUs (AMD EPYC, Intel Xeon).", "r²SCAN+rVV10 elastic constants in VASP, 6 runs (97 to 103 atoms): 867 to 1,604 s each on 16 vCPUs (AMD EPYC).", "HSE06 levels in VASP, 4 runs (97 to 103 atoms): 206 to 276 s each on 16 vCPUs (AMD EPYC, Intel Xeon).", "r²SCAN optical spectrum in VASP, 4 runs (97 to 103 atoms): 366 to 655 s each on 16 vCPUs (AMD EPYC)."]}